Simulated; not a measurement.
{"property": "hyperfine couplings of a paramagnetic defect, as ESR and ENDOR would see them", "host": "hexagonal La₂O₃", "formula": "La2O3", "defect": "Al on a site of La next to a vacancy of O", "symbol": "Al_La–v_O", "charge": -2, "spin_S": "1", "lies_on": "site 2 of O's 2 kinds (4 La at a mean 2.39 Å in the crystal)", "method": "Every coupling is calculated by DFT, and not measured, in the plane-wave PAW program VASP 6.6.1 (a patched build), with the tensors as in Szász, Hornos, Marsman and Gali (Phys. Rev. B 88, 075202). Each is under its method's name: the screened hybrid HSE06; DD-PBE0, an unscreened hybrid with a share of 1/ε∞ = 0.225 of exact exchange (with ε∞ from r²SCAN in our DFT code); the meta-GGA r²SCAN; or the GGA PBEsol. With less exact exchange a trapped carrier tends to spread further. The cell has 120 sites, on r²SCAN's lattice from our DFT code, with the Γ point alone, a cutoff of 400 eV and the PAW files Al_GW, La_GW and O. The starting structure and the spin came from an earlier search over sites, shapes and spins, in r²SCAN and HSE06 in our DFT code. HSE06 relaxed it at that spin, aiming at forces under 0.05 eV/Å. Each method was then made self-consistent at that one structure and spin, from HSE06's orbitals. The contact term includes VASP's perturbative term for the core's polarisation at O, which VASP finds with a GGA's potential in every method. It leaves out the frozen core's polarisation at Al and La. No quadrupole coupling is given for La, as the field gradient there depends too much on the PAW file or on spin–orbit coupling. No zero-field splitting is given, since this method can't give one for spins on heavier atoms or on separate anions. The calculation is scalar-relativistic, with no spin–orbit coupling, and so has no g shift and no orbital term. It has no vibrations either. Nuclear spins, moments and abundances are from EasySpin's table, after Stone (IAEA INDC(NDS)-0658 and 0650).", "lab_check": "Couplings of a host's own d metal, or of a guest like it, with spin in its d shell are hardly checked, and may be as poor as those of other transition metals. For transition-metal guests' own nuclei, the method missed its check against 28 measured couplings: HSE06's median error in a coupling's size was 39%, with 8 within 30%. DD-PBE0's was 39%, r²SCAN's 51% and PBEsol's 48%. Even the 16 d³ and d⁵ ions of V to Fe, which have little orbital moment, were all too small in size in HSE06, by 30 to 57%. The 5 d⁷ and d⁸ ions of Co, Ni and Cu, whose orbital term is left out, were all too large, by 15 to 216%. For nuclei other than transition-metal guests' own, the method passed its check against 73 measured couplings of 45 centres: HSE06's median error in a coupling's size was 7%, with 65 within 30%. DD-PBE0's was 7%, r²SCAN's 10% and PBEsol's 19%. HSE06's median error in 16 measured quadrupole couplings' sizes was 8%, and 58 of 71 centres had the point group of their source's model. Signs weren't checked, and many of the measured values were read from abstracts or from others' tables. Another 8 measured centres have no finished calculation.", "known_error": "In tests in HSE06 on a few centres, the largest coupling of the atom with the most spin changed by up to 7% in a cell twice as large (5 centres, in SiC, AlN, Si₃N₄ and HfO₂), by up to 3% with a higher cutoff and finer grids (9 centres), and by under 1% when relaxed further (10). In the first two of those tests, weaker couplings changed by up to 11% and 6%. All of those were at the Γ point. For five more centres in smaller cells of InGaZnO₄, In₂O₃ and ZnO, three of them at a mean-value point, the higher cutoff and finer grids changed none by over 4%. In narrower gaps the spin reaches further, and the errors are larger: for Se⁺ in Si, in PBEsol, 512 sites on a mesh changed the nearest Si's coupling by about 20%, and a weaker one by over a factor of two. Each PAW file was tested on a few small radicals or free ions, against all-electron X2C in PySCF in the same functional, with the coupling's operator by our own code. Each isotope below has VASP's error in a for the worst test with s-like spin, and for the worst with pure p or d spin, whose a comes from polarisation alone, where there was such a test. Those errors are percentages of the all-electron HSE06 value, and a positive one lies on the side away from zero. With p or d spin, much of r²SCAN's and PBEsol's difference from HSE06 in a is this error in the core's treatment, so b and the atoms' spins compare the functionals more fairly. The field gradients weren't tested in that way. Quadrupole couplings of B, Zn, Ga, Ge and In may be somewhat off. Searching 61 defects again, with three times the random moves, found a lower state at 7 of their 183 stable charges (4%).", "definitions": "Couplings are for H = S·A·I, with the state's whole spin S, and include the sign of the isotope's magnetic moment. The isotropic part a is the contact term. The axial part b is half of the dipolar principal value of largest size, so an axial tensor has a + 2b along its axis and a − b across it. At g = 2, 28.0 MHz splits a line by 1 mT. Vzz is the electric field gradient's principal value of largest size, and η is |Vxx − Vyy|/|Vzz|. In the methods other than HSE06, b and Vzz are from the principal values whose axes lie nearest to HSE06's. An atom's spin is the net spin, in electrons, of all the space that is nearer to it than to any other atom, so a vacancy's is shared among its neighbours. The parts by angular momentum are those within its PAW sphere, which misses much of a diffuse orbital and can take in some of a neighbour's. Places are in Å from the defect's middle. They and the axes are in the Cartesian frame of the primitive cell below. A small v is a vacancy.", "notes": ["Another state, with S = 0, was relaxed too, and in HSE06 lies 0.01 eV above this one, which is too close to tell which is the ground state.", "In HSE06 14% of the net spin lies on the half of the cell's atoms that are furthest from the defect and from its main spins, so its couplings probably depend on the cell's size.", "Spin lies in the d shell of La. Except in high-spin d⁵ and octahedral d³, the missing orbital term can change its couplings by up to a factor of three, or even their sign.", "The quadrupole coupling of Al may be somewhat too small, through its PAW file."], "structure_in_HSE06": {"in_words": "One Al lies 0.84 Å from a 7-fold site of La, with 3 O at 1.83 to 1.86 Å. A 4-fold site of O is empty, 2.22 Å from the Al.", "atoms_as_element_x_y_z_spin": ["Al 0.96 -0.56 -0.09 0.01", "O 2.58 0.27 0.07 0.05", "O 1.05 -2.39 0.04 0.00", "O 0.97 -0.52 -1.95 0.01", "La -0.90 2.79 0.71 0.18", "La -2.86 -0.60 0.72 0.17", "La -1.05 0.63 -2.44 0.14", "O -2.88 -0.66 -1.70 0.08", "O -0.88 2.86 -1.73 0.08", "O -2.78 1.60 2.23 0.04", "La 1.02 -2.82 -2.48 0.00", "La 3.05 0.59 -2.39 0.10", "O -1.28 -1.92 2.35 0.00", "O 1.05 2.10 2.32 0.01", "O 3.27 -1.89 2.36 0.00", "La -0.96 0.57 3.72 0.01"]}, "spin_on_all_atoms_by_element": {"HSE06": {"Al": 0.01, "La": 1.14, "O": 0.85}, "DD-PBE0": {"Al": 0.01, "La": 1.14, "O": 0.85}, "r²SCAN": {"Al": 0.0, "La": 1.19, "O": 0.81}, "PBEsol": {"Al": 0.0, "La": 1.21, "O": 0.79}}, "isotopes": {"²⁷Al": {"I": "5/2", "γ/2π_MHz/T": 11.103, "Q_barn": 0.1466, "natural_abundance_percent": 100.0, "tests_on_radicals": {"with s-like spin": {"all_electron_a_in_HSE06_MHz": 640, "VASP's_error_percent": {"HSE06": -1, "r²SCAN": -5, "PBEsol": 0}}, "with pure p spin": {"all_electron_a_in_HSE06_MHz": -118, "VASP's_error_percent": {"HSE06": 4, "r²SCAN": 11, "PBEsol": -4}}, "VASP's_error_in_b_in_HSE06_percent": 0}}, "¹³⁹La": {"I": "7/2", "γ/2π_MHz/T": 6.061, "Q_barn": 0.2, "natural_abundance_percent": 99.91, "tests_on_radicals": {"with pure d spin": "none", "with s-like spin": {"all_electron_a_in_HSE06_MHz": 2920, "VASP's_error_percent": {"HSE06": -8, "r²SCAN": -11, "PBEsol": -17}}, "VASP's_error_in_b_in_HSE06_percent": -2}}, "¹⁷O": {"I": "5/2", "γ/2π_MHz/T": -5.774, "Q_barn": -0.0256, "natural_abundance_percent": 0.038, "tests_on_radicals": {"with s-like spin": {"all_electron_a_in_HSE06_MHz": -275, "VASP's_error_percent": {"HSE06": 3, "r²SCAN": 15, "PBEsol": 6}}, "with pure p spin": {"all_electron_a_in_HSE06_MHz": -58.8, "VASP's_error_percent": {"HSE06": 5, "r²SCAN": 69, "PBEsol": 19}}, "VASP's_error_in_b_in_HSE06_percent": 2}}}, "about_the_shells": "No symmetry was imposed on the runs. The approximate point group has those of the crystal's operations that keep the nearby atoms within 0.07 Å (0.2 Å in a flexible network, if its bonds match), and the main spins and their couplings within 15%, in HSE06 or on a mesh if one was run. Spins and tensors are averaged over it, since the supercell and its k-point often have less symmetry than the defect. Where they split like nuclei by more than that, the group found is too low. A shell is the nuclei of one element that lie about as far from the defect's middle and whose principal values match within about 5% of the largest, by symmetry or by chance. Its values are their mean, and its place, neighbours and axis are those of one of them. Only the defect's own atoms, those with the most spin and the most strongly coupled are given, and none that lies nearly as close to the defect's image in the next cell. The values are for one frozen structure, whose spin can be gathered on fewer atoms than ESR finds. A real centre that hops or tunnels between like distortions shows their average, and one on another of the host's sites may differ.", "approximate_point_group": "C1", "shells": [{"nucleus": "²⁷Al", "count": 1, "role": "the defect's own", "place_Å": "0.96 -0.56 -0.09", "from_the_nearest_atom_with_the_most_spin_Å": 3.91, "neighbours": "3 O at 1.83 to 1.86 Å", "spin_on_each_atom": {"HSE06": 0.006, "DD-PBE0": 0.006, "r²SCAN": 0.002, "PBEsol": -0.001}, "spin_in_its_sphere_in_HSE06": {"s": 0.001, "p": 0.001}, "isotropic_a_MHz": {"HSE06": 4.99, "DD-PBE0": 4.89, "r²SCAN": 2.38, "PBEsol": -4.91}, "axial_b_MHz": {"HSE06": -0.29, "DD-PBE0": -0.28, "r²SCAN": -0.26, "PBEsol": -0.19}, "principal_values_in_HSE06_MHz": [5.49, 5.07, 4.4], "axis_of_b_in_HSE06": "-0.44 0.84 -0.32", "quadrupole_coupling_eQVzz/h_MHz": {"HSE06": 8.58, "DD-PBE0": 8.52, "r²SCAN": 8.41, "PBEsol": 7.71}, "η_in_HSE06": 0.73}, {"nucleus": "¹³⁹La", "count": 1, "place_Å": "-1.05 0.63 -2.44", "from_the_nearest_atom_with_the_most_spin_Å": 3.83, "neighbours": "6 O at 2.35 to 2.84 Å", "spin_on_each_atom": {"HSE06": 0.137, "DD-PBE0": 0.136, "r²SCAN": 0.135, "PBEsol": 0.129}, "spin_in_its_sphere_in_HSE06": {"s": 0.002, "p": 0.004, "d": 0.051, "f": 0.007}, "isotropic_a_MHz": {"HSE06": 58.1, "DD-PBE0": 57.4, "r²SCAN": 61.0, "PBEsol": 58.9}, "axial_b_MHz": {"HSE06": 2.75, "DD-PBE0": 2.92, "r²SCAN": 2.61, "PBEsol": 3.07}, "principal_values_in_HSE06_MHz": [63.6, 57.4, 53.4], "axis_of_b_in_HSE06": "-0.50 0.29 0.82"}, {"nucleus": "¹³⁹La", "count": 1, "role": "the one with the most spin in HSE06", "place_Å": "-0.90 2.79 0.71", "neighbours": "6 O at 2.38 to 2.84 Å", "spin_on_each_atom": {"HSE06": 0.178, "DD-PBE0": 0.177, "r²SCAN": 0.182, "PBEsol": 0.167}, "spin_in_its_sphere_in_HSE06": {"s": 0.002, "p": 0.008, "d": 0.059, "f": 0.012}, "isotropic_a_MHz": {"HSE06": 37.5, "DD-PBE0": 36.5, "r²SCAN": 47.7, "PBEsol": 38.5}, "axial_b_MHz": {"HSE06": 7.03, "DD-PBE0": 7.16, "r²SCAN": 6.83, "PBEsol": 6.63}, "principal_values_in_HSE06_MHz": [51.6, 31.0, 30.0], "axis_of_b_in_HSE06": "0.58 0.68 0.44"}, {"nucleus": "¹³⁹La", "count": 1, "place_Å": "-2.86 -0.60 0.72", "from_the_nearest_atom_with_the_most_spin_Å": 3.92, "neighbours": "6 O at 2.38 to 2.85 Å", "spin_on_each_atom": {"HSE06": 0.173, "DD-PBE0": 0.172, "r²SCAN": 0.176, "PBEsol": 0.161}, "spin_in_its_sphere_in_HSE06": {"s": 0.002, "p": 0.008, "d": 0.057, "f": 0.011}, "isotropic_a_MHz": {"HSE06": 34.8, "DD-PBE0": 33.9, "r²SCAN": 44.0, "PBEsol": 35.0}, "axial_b_MHz": {"HSE06": 6.98, "DD-PBE0": 7.12, "r²SCAN": 6.78, "PBEsol": 6.64}, "principal_values_in_HSE06_MHz": [48.8, 28.6, 27.1], "axis_of_b_in_HSE06": "0.28 0.86 -0.43"}, {"nucleus": "¹³⁹La", "count": 1, "place_Å": "1.00 4.05 -2.38", "from_the_nearest_atom_with_the_most_spin_Å": 3.84, "neighbours": "7 O at 2.32 to 2.78 Å", "spin_on_each_atom": {"HSE06": 0.009, "DD-PBE0": 0.01, "r²SCAN": 0.013, "PBEsol": 0.015}, "spin_in_its_sphere_in_HSE06": {"s": 0.001, "d": 0.005, "f": 0.003}, "isotropic_a_MHz": {"HSE06": 18.4, "DD-PBE0": 18.5, "r²SCAN": 17.3, "PBEsol": 18.4}, "axial_b_MHz": {"HSE06": -0.31, "DD-PBE0": -0.31, "r²SCAN": -0.33, "PBEsol": -0.34}, "principal_values_in_HSE06_MHz": [18.8, 18.5, 17.8], "axis_of_b_in_HSE06": "0.04 0.19 0.98"}, {"nucleus": "¹³⁹La", "count": 1, "place_Å": "-2.91 -2.88 -2.36", "from_the_nearest_atom_with_the_most_spin_Å": 6.76, "neighbours": "7 O at 2.32 to 2.73 Å", "spin_on_each_atom": {"HSE06": 0.008, "DD-PBE0": 0.008, "r²SCAN": 0.011, "PBEsol": 0.014}, "spin_in_its_sphere_in_HSE06": {"s": 0.001, "d": 0.004, "f": 0.003}, "isotropic_a_MHz": {"HSE06": 16.0, "DD-PBE0": 16.2, "r²SCAN": 15.3, "PBEsol": 16.4}, "axial_b_MHz": {"HSE06": -0.28, "DD-PBE0": -0.29, "r²SCAN": -0.32, "PBEsol": -0.33}, "principal_values_in_HSE06_MHz": [16.4, 16.2, 15.4], "axis_of_b_in_HSE06": "0.08 -0.16 0.98"}, {"nucleus": "¹³⁹La", "count": 1, "place_Å": "4.96 -2.90 -2.36", "from_the_nearest_atom_with_the_most_spin_Å": 8.73, "neighbours": "7 O at 2.31 to 2.75 Å", "spin_on_each_atom": {"HSE06": 0.007, "DD-PBE0": 0.007, "r²SCAN": 0.01, "PBEsol": 0.012}, "spin_in_its_sphere_in_HSE06": {"d": 0.004, "f": 0.002}, "isotropic_a_MHz": {"HSE06": 13.1, "DD-PBE0": 13.3, "r²SCAN": 12.5, "PBEsol": 13.6}, "axial_b_MHz": {"HSE06": -0.25, "DD-PBE0": -0.25, "r²SCAN": -0.28, "PBEsol": -0.29}, "principal_values_in_HSE06_MHz": [13.5, 13.2, 12.6], "axis_of_b_in_HSE06": "-0.12 -0.24 0.96"}, {"nucleus": "¹⁷O", "count": 2, "place_Å": "-2.88 -0.66 -1.70", "from_the_nearest_atom_with_the_most_spin_Å": 4.65, "neighbours": "4 La at 2.32 to 2.43 Å", "spin_on_each_atom": {"HSE06": 0.08, "DD-PBE0": 0.08, "r²SCAN": 0.076, "PBEsol": 0.071}, "spin_in_its_sphere_in_HSE06": {"p": 0.015}, "isotropic_a_MHz": {"HSE06": -1.28, "DD-PBE0": -1.21, "r²SCAN": -2.35, "PBEsol": -0.17}, "core's_part_of_a_in_HSE06_MHz": 1.42, "axial_b_MHz": {"HSE06": -1.99, "DD-PBE0": -2.0, "r²SCAN": -1.97, "PBEsol": -1.55}, "principal_values_in_HSE06_MHz": [-5.25, 0.85, 0.58], "axis_of_b_in_HSE06": "0.02 0.93 0.36", "quadrupole_coupling_eQVzz/h_MHz": {"HSE06": 1.05, "DD-PBE0": 1.06, "r²SCAN": 0.98, "PBEsol": 0.93}, "η_in_HSE06": 0.71}], "agreement_between_methods": {"about": "Each is against HSE06. The overlap is 1 − Σ|s − s′|/Σ(|s| + |s′|) over all atoms, and is 1 where their spins are the same. The counts and the mean are over the shells above that have a principal value of 5 MHz or more in HSE06, and the mean is of the changes' sizes, in the principal value whose axis lies nearest to that of HSE06's largest. DD-PBE0 has nearly HSE06's share of exact exchange in this host, so their agreement is little test.", "DD-PBE0": {"overlap_of_the_atoms'_spins": 1.0, "shells_with_the_same_sign_of_a": "8 of 8", "same_strongest_shell": true, "mean_change_in_the_largest_principal_value_percent": 1}, "r²SCAN": {"overlap_of_the_atoms'_spins": 0.97, "shells_with_the_same_sign_of_a": "8 of 8", "same_strongest_shell": true, "mean_change_in_the_largest_principal_value_percent": 16}, "PBEsol": {"overlap_of_the_atoms'_spins": 0.93, "shells_with_the_same_sign_of_a": "7 of 8", "same_strongest_shell": true, "mean_change_in_the_largest_principal_value_percent": 30}}, "host_crystal": {"space_group": "P-3m1", "primitive_cell_Å": ["3.9352 0.0000 0.0000", "-1.9676 3.4080 0.0000", "0.0000 0.0000 6.1270"], "supercell_matrix": [[2, 4, 0], [2, -2, 0], [-1, -2, -2]], "nearest_image_Å": 13.6}, "run_times": ["a rough start in PBEsol or PBEsol+U, an HSE06 relaxation, and the couplings in HSE06 and then in the three other methods, in VASP (119 atoms): 9,710 s on 16 vCPUs (Intel Xeon).", "a rough start in PBEsol or PBEsol+U and an HSE06 relaxation of the other state, in VASP (119 atoms): 3,248 s on 16 vCPUs (AMD EPYC)."]}